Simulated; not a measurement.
{"formula": "Li4RhZrO6", "space_group": "C2", "property": "magnetic ordering temperature, exchange couplings and magnons", "method": {"name": "r²SCAN linear response, with a classical Monte Carlo", "program": "The DFT code and UppASD 6.0.2"}, "notes": ["These values belong to the calculated collinear order, which may well not be the real one, and another order would have others.", "The spins are turned slightly, with all the electrons free to relax, and the energy is mapped on E = −Σ J e·e over pairs of unit vectors, so a positive J favours parallel spins.", "The Curie–Weiss temperature is much rougher than an ordering temperature, and can have the wrong sign where couplings compete.", "A coupling's neighbours are the number of such pairs that an atom of its first site has, on average.", "With the same couplings, quantum spins S would have mean-field and Curie–Weiss temperatures (S + 1)/S times as large as these classical ones.", "The remaining notes are on the crystal's structure and ground state.", "r²SCAN can choose the wrong magnetic order, or give one to a crystal that really has none."], "caution": "Some of these results are doubtful; see the notes after them.", "values": {"curie_temperature_K": 17, "mean_field_temperature_K": 23, "curie_weiss_temperature_K": 23, "model_keeps_the_order": true, "magnon_bandwidth_meV": 23, "spin_wave_stiffness_meV_Å2": 48, "exchange_stiffness_pJ_per_m": 0.17, "mean_spins_with_what_they_induce_μB": {"Rh": 1.0}, "chief_couplings": [{"pair": "Rh–Rh", "distance_Å": 5.18, "neighbours": 6, "J_meV": 0.94}, {"pair": "Rh–Rh", "distance_Å": 5.18, "neighbours": 2, "J_meV": 0.23}, {"pair": "Rh–Rh", "distance_Å": 6.03, "neighbours": 2, "J_meV": -0.07}, {"pair": "Rh–Rh", "distance_Å": 8.97, "neighbours": 2, "J_meV": -0.05}, {"pair": "Rh–Rh", "distance_Å": 8.97, "neighbours": 2, "J_meV": 0.01}]}, "structure": {"cell": {"a": 5.175, "b": 8.994, "c": 5.169, "beta": 108.62}, "sites": [["Li", "2a", 0, 0, 0], ["Li", "2a", 0, 0.3129, 0], ["Li", "2a", 0, 0.6856, 0], ["Li", "2b", 0, 0.1617, 0.5], ["Rh", "2b", 0, 0.8282, 0.5], ["Zr", "2b", 0, 0.4989, 0.5], ["O", "4c", 0.235, 0.6673, 0.744], ["O", "4c", 0.2417, 0.8319, 0.2666], ["O", "4c", 0.2401, 0.9861, 0.7359]], "relaxed_in": "r²SCAN", "starting_structure": "a calculated one from the Open Quantum Materials Database"}, "ground_state": {"method": "r²SCAN", "program": "dft", "energy_above_hull_meV_per_atom": 29, "magnetic_order": "ferromagnetic", "kind_of_order_is_decided_in_this_method": false}, "notes_on_the_results": {"notes": ["In this calculation it is an insulator, with a gap of 0.35 eV. That is judged on a k-mesh, between whose points so narrow a gap may close.", "All of one atom's couplings add up to: Rh +5.95 meV. The model fades them out between 7 and 14 Å, and each sum is of the faded ones, though the chief couplings are given whole. Pairs that the crystal's symmetry relates have different couplings in this order, which no Heisenberg model on a rigid lattice would give. The couplings are therefore averaged for all but the magnons, and then add up to: Rh +5.95 meV.", "In the model this order is stable against every small turn, so no spiral, canting or other order lies lower.", "The magnons are from linear spin-wave theory without anisotropy. Their stiffness is the geometric mean of three principal values that run from 29 to 81 meV Å².", "The response is on a k-mesh of 140 points, with a smearing of 0.05 eV.", "Moments on 4d and 5d elements, here Rh, often shrink when they're turned far, which this model leaves out.", "The remaining notes are on the crystal's structure and ground state.", "The magnetic order is undecided, since an order that lay near or below parallel spins in rougher runs has no final run on this structure.", "A distortion to a lower symmetry strains the crystal by up to 0.3% and shifts atoms by up to 0.05 Å, which is averaged out in the structure that is given.", "Without a U, the gap in r²SCAN of a compound with moments on an open d shell can be several times too narrow.", "The ground state leaves out spin–orbit coupling, which is strong on Rh, and can change or remove the moments, and with them the order and any gap."]}, "run_times": {"this_property": ["r²SCAN single point (24 atoms, 72 k-points, spin-polarised, light settings): 9 s on 16 vCPUs (AMD EPYC).", "r²SCAN single point with exchange couplings (24 atoms, 140 k-points, spin-polarised): 6.4 min on 16 vCPUs (Intel Xeon).", "UppASD, classical Heisenberg Monte Carlo temperature scan with the model's ground state and spin waves (2 spins and 104 couplings per cell, supercells of some thousands of spins): 82 s on 2 vCPUs (AMD EPYC).", "Together these used 1.8 vCPU-hours."]}}